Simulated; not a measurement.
{"material": "amorphous SiO₂/largely crystalline HfO₂ with an oxide layer of 75% Eu and 25% Pr", "family": "dipole layers between amorphous silica and largely crystalline hafnia", "design": {"dopant": "Eu", "codopant": "Pr", "share": 25}, "added_cations_1e14_per_cm2": {"Eu": 5.44, "Pr": 1.81}, "method": "Learned potentials made this structure. NEP89 quenched the two films, and PET-MAD relaxed them, and then, with every mass set to 25 u, melted the middle of the stack at 5000 K, held it at 3200 K for 4.5 ps, cooled it to 1400 K in 9 ps and then to 100 K, and relaxed it. r²SCAN in VASP at 420 eV (PAW, Γ point, dipole correction) then relaxed it for up to 12 steps, towards 0.12 eV/Å. Atoms tagged 0 stayed where the potentials put them, and those tagged 2 moved as one body. A threshold shift is the vacuum step of a blank, which is the same stack with a layer of HfO₂, less this stack's. The learned potential is poor for open 4f shells, so it melted Y in place of Eu, and only the DFT relaxation tells the two apart. There Eu is trivalent, with its 4f electrons held in the core, so their levels are left out of the gap. The learned potential is poor for open 4f shells, so it melted La in place of Pr, and only the DFT relaxation tells the two apart. There Pr is trivalent, with its 4f electrons held in the core, so their levels are left out of the gap. Our DFT code has no PAW file of Eu, Gd or Yb with 4f in the core, so VASP calculated these cells. The undoped ones are our DFT code's.", "check_against_measurements": "This method missed its check: for six elements, differences between mean shifts were 0.32 V off, where 0.25 was allowed and predicting no change gives 0.44. That supports a large change's direction, and not its size. The other quantities are unchecked. No measured shift was compared for Eu. No measured shift was compared for Pr.", "limits": "There is no silicon channel, gate metal or fixed charge, and the layer was put at the interface by hand. The potentials have no explicit long-range electrostatics. PET-MAD's energies favour large dipoles more than r²SCAN's do, so it probably exaggerates differences between layers. The slab's free faces can set its gap. The melt's height is fixed by an assumed volume for each oxide, which the added thickness mostly repeats.", "note": "This is one small glass. Its step scatters from glass to glass by 0.6 to 1.2 V, depending on the layer, so only the mean of many is a prediction. A state's shares are of its weight inside VASP's PAW spheres, and another division would give other shares.", "caution": "Some of these results are doubtful; see the notes after them.", "zero_of_the_shifts": "The blank only adds HfO₂ to HfO₂, which should shift nothing, yet its vacuum step lies 0.26 ± 0.05 V from that of the stack with no layer, for an unknown cause. So the zero of these shifts is unsure by about that much, and those from the blank were mostly more negative than the measured ones.", "threshold_shift_of_all_cells_V": {"mean": -0.383, "standard_error": 0.066, "cells": 128, "mean_from_the_stack_with_no_layer": -0.118}, "r2SCAN": {"vacuum_step_hafnia_less_silica_eV": -0.181, "slab_gap_eV": 4.131, "highest_filled_state_shares": {"Si": 0.0, "O": 0.93, "Hf": 0.04, "Eu": 0.04, "Pr": 0.0}, "lowest_empty_state_shares": {"Si": 0.05, "O": 0.24, "Hf": 0.47, "Eu": 0.21, "Pr": 0.03}, "threshold_shift_V": -1.345, "largest_force_left_eV_per_angstrom": 1.16, "dopants": {"Eu": {"effective_coordination_number": 5.22, "oxygen_bond_angstrom": 2.305, "share_of_its_oxygens_on_Si": 0.76, "share_of_its_oxygens_on_Hf": 0.28}, "Pr": {"effective_coordination_number": 5.6, "oxygen_bond_angstrom": 2.439, "share_of_its_oxygens_on_Si": 0.27, "share_of_its_oxygens_on_Hf": 0.73}}, "Si_O_Si_bridges": 38, "oxygens_on_one_Si": 20, "O_O_bonds": 0}, "structure_from_the_learned_potentials": {"cell_angstrom": [10.5, 10.5, 30.0], "elements": "Si Si O O Si O Si O Si Si O O O O O O Si O O Si O O Si O O O O O Si O O O O Si O O Si Si O O Si O Si Si O O Si Si O O O O O O Si O O O O O O O Si O O Si O Si Si O O Si O O O Hf Hf O Hf Hf O Hf Hf O O O O O O Hf O O O O O O O O O Hf Hf O O O Hf Hf O O O Hf O O O O Hf O Hf O O Hf Hf O Hf Hf Hf Hf O O O O O Hf O Hf O O O O O Hf O O O Hf Eu Eu O Pr Pr O Eu O O O O Eu O O Eu O O O O Eu", "tags": "10101111000111100010000110110000000110011110001110101001110001100001000111221222111212212211122122212112111212222121112212112121112222112121112211111111111111111111", "positions_angstrom": [[0.289, 3.526, 14.396], [3.743, 7.962, 6.455], [0.792, 1.132, 11.014], [6.683, 7.696, 8.35], [7.282, 4.959, 16.796], [1.224, 7.752, 9.828], [5.697, 2.137, 12.216], [2.712, 5.62, 9.48], [7.82, 4.75, 7.508], [2.595, 2.684, 7.785], [5.491, 1.182, 6.622], [3.807, 10.023, 13.384], [6.109, 1.203, 13.48], [4.31, 2.896, 12.836], [6.386, 9.71, 10.413], [7.615, 5.301, 9.027], [2.109, 6.927, 8.765], [10.08, 1.79, 8.621], [6.192, 6.693, 10.8], [6.416, 6.373, 9.235], [4.412, 10.348, 8.584], [3.906, 3.559, 8.104], [4.159, 0.345, 7.047], [0.791, 10.108, 13.039], [4.963, 5.496, 12.915], [9.396, 4.462, 7.345], [6.888, 3.103, 11.772], [4.833, 1.178, 11.126], [6.806, 7.455, 6.738], [1.114, 6.364, 7.633], [6.284, 1.548, 9.118], [2.072, 2.208, 9.221], [2.573, 7.153, 5.603], [4.028, 4.717, 9.225], [5.128, 5.672, 8.572], [10.348, 3.544, 10.491], [10.116, 7.999, 9.865], [6.64, 1.864, 7.553], [7.368, 5.939, 6.483], [2.52, 4.89, 12.711], [6.486, 0.661, 14.941], [9.177, 7.05, 10.748], [10.349, 0.042, 11.789], [9.496, 8.738, 6.81], [3.752, 9.564, 6.155], [1.523, 3.654, 7.111], [4.709, 8.871, 14.012], [0.537, 2.283, 9.83], [4.378, 4.19, 10.694], [0.493, 5.216, 5.415], [8.807, 8.549, 13.643], [6.892, 3.44, 7.276], [9.876, 4.528, 13.417], [9.544, 8.254, 8.372], [1.056, 6.641, 6.041], [9.926, 9.443, 10.645], [7.588, 6.099, 12.847], [8.93, 0.377, 12.439], [3.296, 7.754, 8.02], [2.926, 1.389, 6.894], [8.011, 1.134, 7.155], [1.122, 2.387, 13.63], [3.932, 4.401, 12.252], [10.473, 7.84, 5.858], [5.292, 7.533, 6.123], [9.605, 1.288, 7.127], [10.063, 10.273, 6.745], [5.458, 0.339, 9.81], [0.107, 3.94, 6.407], [7.954, 8.522, 6.268], [10.096, 2.412, 6.019], [6.099, 6.515, 12.448], [3.485, 5.534, 20.033], [8.638, 5.657, 16.206], [1.871, 3.99, 22.768], [8.591, 0.489, 24.15], [9.638, 10.157, 14.553], [4.589, 7.495, 22.574], [3.344, 0.491, 24.159], [6.005, 2.241, 23.049], [8.376, 0.888, 18.013], [10.21, 7.412, 20.397], [4.092, 3.594, 20.488], [9.842, 3.993, 22.563], [0.808, 7.136, 15.082], [9.84, 0.492, 22.567], [4.64, 2.244, 24.526], [5.676, 9.073, 20.935], [4.59, 0.495, 22.571], [0.758, 5.741, 23.049], [2.652, 6.157, 16.947], [5.095, 3.605, 18.786], [8.142, 3.002, 20.082], [9.839, 7.492, 22.564], [1.87, 7.493, 22.769], [3.114, 9.531, 20.271], [9.888, 2.244, 24.524], [7.448, 9.242, 24.573], [7.447, 5.737, 24.578], [6.836, 2.372, 18.787], [6.005, 9.241, 23.051], [5.64, 2.235, 20.912], [8.792, 5.924, 19.988], [2.197, 2.242, 24.585], [7.072, 7.161, 19.565], [9.03, 9.407, 18.093], [7.152, 8.705, 17.847], [2.198, 9.242, 24.584], [5.736, 0.566, 18.852], [3.342, 7.491, 24.161], [7.12, 0.491, 22.758], [4.59, 3.999, 22.574], [1.87, 0.491, 22.771], [3.104, 1.795, 20.233], [0.757, 2.241, 23.053], [0.538, 2.256, 20.927], [1.375, 0.479, 20.269], [5.879, 6.2, 20.9], [9.889, 9.238, 24.524], [8.594, 7.488, 24.15], [9.942, 1.881, 17.183], [7.446, 2.239, 24.572], [4.653, 0.309, 20.504], [4.13, 7.471, 20.538], [0.756, 9.24, 23.052], [9.822, 3.937, 20.384], [7.12, 3.991, 22.759], [3.626, 9.635, 17.27], [9.774, 2.955, 15.548], [0.007, 3.453, 18.449], [7.116, 7.489, 22.766], [3.342, 3.991, 24.16], [9.889, 5.739, 24.521], [8.593, 3.989, 24.148], [0.639, 5.645, 20.897], [7.647, 3.437, 17.303], [4.64, 5.742, 24.535], [0.406, 0.296, 18.575], [2.197, 5.742, 24.58], [5.516, 9.83, 17.268], [0.199, 7.805, 18.44], [9.523, 8.917, 16.234], [4.642, 9.244, 24.53], [6.003, 5.739, 23.057], [8.683, 4.451, 11.542], [9.284, 6.595, 14.377], [6.892, 5.815, 18.154], [0.444, 5.505, 17.272], [1.665, 8.864, 16.62], [5.815, 1.142, 16.321], [2.544, 1.125, 12.745], [8.569, 8.542, 19.94], [5.868, 9.568, 15.03], [0.406, 0.544, 15.95], [3.84, 7.831, 14.844], [4.585, 5.619, 17.781], [1.274, 4.428, 15.345], [5.861, 5.065, 16.038], [7.854, 8.859, 11.706], [5.744, 8.049, 12.936], [8.071, 0.666, 15.118], [4.999, 7.592, 18.792], [0.63, 9.225, 20.971], [2.621, 6.025, 14.63]]}, "structure_after_r2SCAN": {"cell_angstrom": [10.5, 10.5, 30.0], "elements": "Si Si O O Si O Si O Si Si O O O O O O Si O O Si O O Si O O O O O Si O O O O Si O O Si Si O O Si O Si Si O O Si Si O O O O O O Si O O O O O O O Si O O Si O Si Si O O Si O O O Hf Hf O Hf Hf O Hf Hf O O O O O O Hf O O O O O O O O O Hf Hf O O O Hf Hf O O O Hf O O O O Hf O Hf O O Hf Hf O Hf Hf Hf Hf O O O O O Hf O Hf O O O O O Hf O O O Hf Eu Eu O Pr Pr O Eu O O O O Eu O O Eu O O O O Eu", "tags": "10101111000111100010000110110000000110011110001110101001110001100001000111221222111212212211122122212112111212222121112212112121112222112121112211111111111111111111", "positions_angstrom": [[0.258, 3.512, 14.213], [3.743, 7.962, 6.455], [0.688, 1.24, 11.039], [6.683, 7.696, 8.35], [7.293, 4.336, 16.657], [1.248, 7.774, 9.819], [5.715, 2.133, 12.281], [2.709, 5.616, 9.465], [7.82, 4.75, 7.508], [2.595, 2.684, 7.785], [5.491, 1.182, 6.622], [3.874, 9.89, 13.35], [6.216, 1.315, 13.611], [4.305, 2.898, 12.846], [6.36, 9.676, 10.372], [7.615, 5.301, 9.027], [2.109, 6.927, 8.765], [10.08, 1.79, 8.621], [6.229, 6.61, 10.799], [6.416, 6.373, 9.235], [4.412, 10.348, 8.584], [3.906, 3.559, 8.104], [4.159, 0.345, 7.047], [0.81, 10.099, 12.956], [4.941, 5.486, 12.939], [9.396, 4.462, 7.345], [6.838, 3.075, 11.676], [4.86, 1.137, 11.189], [6.806, 7.455, 6.738], [1.114, 6.364, 7.633], [6.284, 1.548, 9.118], [2.072, 2.208, 9.221], [2.573, 7.153, 5.603], [4.028, 4.717, 9.225], [5.128, 5.672, 8.572], [10.382, 3.687, 10.343], [10.142, 8.018, 9.856], [6.64, 1.864, 7.553], [7.368, 5.939, 6.483], [2.505, 5.017, 12.626], [6.71, 0.596, 14.974], [9.215, 7.04, 10.71], [10.305, 0.076, 11.77], [9.496, 8.738, 6.81], [3.752, 9.564, 6.155], [1.523, 3.654, 7.111], [4.88, 8.824, 13.954], [0.532, 2.349, 9.809], [4.362, 4.203, 10.704], [0.493, 5.216, 5.415], [8.757, 8.338, 13.616], [6.892, 3.44, 7.276], [9.543, 4.093, 13.244], [9.544, 8.254, 8.372], [1.056, 6.641, 6.041], [9.96, 9.474, 10.601], [7.567, 5.999, 12.872], [8.891, 0.242, 12.476], [3.296, 7.754, 8.02], [2.926, 1.389, 6.894], [8.011, 1.134, 7.155], [1.366, 2.502, 13.651], [3.908, 4.403, 12.266], [10.473, 7.84, 5.858], [5.292, 7.533, 6.123], [9.605, 1.288, 7.127], [10.063, 10.273, 6.745], [5.456, 0.34, 9.822], [0.107, 3.94, 6.407], [7.954, 8.522, 6.268], [10.096, 2.412, 6.019], [6.111, 6.437, 12.438], [3.164, 4.683, 19.772], [8.612, 5.2, 16.226], [1.528, 3.144, 22.558], [8.248, -0.358, 23.94], [9.85, 9.669, 14.552], [4.247, 6.648, 22.364], [3.001, -0.355, 23.949], [5.662, 1.394, 22.839], [8.174, 0.27, 17.917], [9.895, 6.588, 20.22], [3.818, 2.741, 20.252], [9.499, 3.147, 22.353], [0.812, 7.844, 14.699], [9.498, -0.355, 22.357], [4.297, 1.398, 24.316], [5.387, 8.225, 20.715], [4.247, -0.352, 22.361], [0.415, 4.895, 22.839], [2.558, 5.76, 16.617], [4.833, 2.81, 18.54], [7.805, 2.268, 19.841], [9.496, 6.646, 22.354], [1.528, 6.646, 22.559], [2.817, 8.689, 20.063], [9.546, 1.397, 24.313], [7.106, 8.396, 24.363], [7.105, 4.89, 24.368], [6.572, 1.624, 18.484], [5.662, 8.395, 22.841], [5.305, 1.403, 20.718], [8.416, 5.145, 19.984], [1.855, 1.395, 24.375], [6.75, 6.4, 19.466], [8.685, 8.838, 18.018], [6.82, 8.107, 17.623], [1.856, 8.395, 24.374], [5.6, -0.198, 18.702], [3.0, 6.645, 23.951], [6.777, -0.356, 22.548], [4.247, 3.152, 22.364], [1.527, -0.355, 22.561], [2.817, 0.958, 19.999], [0.415, 1.394, 22.843], [0.212, 1.428, 20.744], [1.084, -0.343, 20.19], [5.547, 5.349, 20.714], [9.547, 8.391, 24.314], [8.251, 6.641, 23.94], [9.557, 1.482, 16.915], [7.104, 1.392, 24.362], [4.378, -0.538, 20.248], [3.81, 6.582, 20.337], [0.414, 8.394, 22.842], [9.475, 3.16, 20.234], [6.778, 3.145, 22.549], [3.492, 9.338, 17.292], [10.188, 2.876, 15.624], [-0.236, 2.78, 18.343], [6.774, 6.642, 22.556], [3.0, 3.144, 23.95], [9.546, 4.892, 24.31], [8.25, 3.142, 23.938], [0.323, 4.822, 20.695], [7.723, 2.782, 17.069], [4.297, 4.895, 24.325], [0.119, -0.712, 18.54], [1.854, 4.895, 24.37], [5.356, 9.299, 16.935], [0.028, 6.85, 18.297], [9.307, 8.432, 16.21], [4.299, 8.397, 24.32], [5.66, 4.892, 22.847], [8.563, 4.494, 11.315], [9.262, 6.371, 14.452], [6.713, 5.064, 18.022], [0.402, 4.771, 17.19], [1.431, 8.51, 17.034], [5.932, 0.828, 16.389], [2.625, 1.064, 12.689], [8.29, 7.754, 19.719], [6.124, 9.528, 14.825], [0.31, 0.15, 16.027], [4.259, 7.818, 15.023], [4.46, 4.846, 17.465], [0.748, 5.019, 14.815], [5.936, 4.383, 15.796], [7.848, 8.773, 11.68], [5.76, 7.989, 12.82], [8.326, 0.548, 15.164], [4.74, 6.718, 18.64], [0.339, 8.359, 20.808], [2.513, 6.392, 14.442]]}, "notes_on_the_results": {"known_limit": "Where our DFT code holds a lanthanide's 4f shell in the core, it uses pslibrary's PAW files with an added f projector. That projector was set by agreement with VASP, so a repeat in VASP isn't wholly independent. "}, "run_times": ["melt and quench of 2 cells with the learned potential PET-MAD, 64 runs (164 atoms): 2,054 to 5,279 s each on 4 vCPUs (AMD EPYC, Intel Xeon).", "r²SCAN relaxation in VASP, 128 runs (164 atoms): 1,186 to 5,922 s each on 16 vCPUs (AMD EPYC, Intel Xeon).", "HSE06 single point in VASP, 4 runs (164 atoms): 1,214 to 2,394 s each on 16 vCPUs (AMD EPYC)."]}